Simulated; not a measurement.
{"title": "NH₃ replacing Br on (*Si)₂(*SiBr)SiBr, on Si(100)-(2×1), with one Br on each dimer atom", "sort": "exchange of an end group", "process": "chemical etching, by neutral molecules or atoms in a vacuum, with no ions, light or solvent", "equation": "(*Si)₂(*SiBr)SiBr + NH₃(g) → (*Si)₂(*SiBr)Si(NH₂) + HBr(g)", "notation": "A star marks an atom that is bound to the rest of the solid, a dot a dangling bond, and (g) one molecule or atom in the gas.", "surface": "Si(100)-(2×1), with one Br on each dimer atom.", "molecules": ["NH₃, ammonia"], "series": [{"series": "A molecule breaks one of a surface atom's bonds (the proton's relay: none; the surface: Si(100)-(2×1), with one Br on each dimer atom; the site: 1; the bond: to Br; the atom's end groups: Br; the atom's bonds to the solid: 3)", "what_changes": "the etchant", "here": "NH₃"}, {"series": "A molecule breaks one of a surface atom's bonds (the etchant: NH₃; the proton's relay: none; the atom's end groups: Br; the atom's bonds to the solid: 3; the kind of bond: an end group's)", "what_changes": "the surface and its site", "here": "Si(100)-(2×1), with one Br on each dimer atom; site 1; (*Si)₂(*SiBr)SiBr; bond to Br"}, {"series": "A molecule breaks one of a surface atom's bonds (the etchant: NH₃; the proton's relay: none; the surface: Si(100)-(2×1), with one X on each dimer atom; the site: 1; the bond: to X; the atom's end groups: X; the atom's bonds to the solid: 3)", "what_changes": "the halogen X", "here": "Br"}], "method": {"slab": "The slab was cut from the bulk crystal, with 7 atomic layers and an H-capped back. The lowest 2 layers and their H are held. For this record DFT relaxed all but the 32 held atoms of the slab's 80 (Si₅₆H₁₆Br₈), in a periodic cell of 10.87 by 10.87 Å at 90° (1.18 nm²) that is 27.5 Å high. The cell's sides and the held atoms' places were set beforehand, with our DFT code, another plane-wave PAW code.", "dft": "Plane-wave PAW DFT in VASP 6.6.1, with a cutoff of 500 eV, a 2×2 mesh of k-points shifted from Γ by 0.5 and 0.5 of a step, Gaussian smearing of 0.01 eV and a dipole correction. Each gas is one molecule in a box, at the same cutoff. The PAW datasets are VASP's Br_GW, H_GW, N_GW_new and Si, whose projectors are applied in real space on slabs. Structures were converged on r²SCAN+rVV10's own forces, to 0.03 eV/Å unless a doubt says otherwise, by our optimiser, in which a learned potential only chooses the next point. Each energy is then a single point from a fresh start, with its total moment held at a whole number. Where a closed shell on a slab had orbitals that polarise easily, or a narrow gap, a start with opposed moments was tried too, and a triplet if that won, if the gap was narrow or, in r²SCAN+rVV10, if one atom had filled and empty levels close together. A molecule with a small gap was tried at other total moments. Other methods began from r²SCAN+rVV10's moments, and on a slab kept an open shell's total. The lowest state is given, and that search can miss a lower one. The values in HSE06-D3(BJ), rev-vdW-DF2 and RPBE are such single points on r²SCAN+rVV10's structures, and not those methods' own minima or saddles. RPBE has no dispersion term, so can put a state that dispersion binds, as it does a large adsorbed molecule, far too high. Short launches in RPBE start each run, seed its spins, and print the charges of r²SCAN+rVV10's orbitals, which they then hold still. Their energies and forces, of which VASP can warn, aren't used. HSE06's exact exchange is on VASP's coarser grid (PRECFOCK = Fast), which by an estimate puts about 1% of such cases off by 0.02 to 0.05 eV, or over 10% of a small value.", "search": "Paths were searched with the potential PET-MAD (PET-MAD-S 1.6, learned from r²SCAN without spin), with D3(BJ) added. From 1 choice of reacting atoms it relaxed 105 poses with the bonds half made, tried to climb from 12 of them to saddles, and drove the bonds from 26 other starts, and found 3 paths, repeats included. 4 of the lowest paths were then tried in DFT. The record gives one that runs downhill from the gas if there is one, and otherwise the lowest, preferring those without side reactions. Each saddle has a negative curvature in DFT, and was followed down on both sides. A lower path, or another reaction altogether, may exist. Any barrier between the gas and the path's start wasn't searched for in DFT. Beside those counts, a second search from 30 new starts, with another learned potential, offered DFT two further paths. The path that is given came from it. The lowest product was also sought by a second search, from new starts.", "clusters": "A value “on a cluster” is the slab's in HSE06-D3(BJ), plus the named method's less HSE06-D3(BJ)'s on H18BrNSi9, which is cut from each structure around the reacting atoms, with H on its 15 cut bonds. A gas is its own cluster. Those runs are PySCF's, all-electron and scalar-relativistic (X2C), with density fitting and no counterpoise correction. The functionals are in x2c-TZVPPall with added diffuse functions, and the VV10 and rVV10 terms are evaluated on densities that were converged without them. Whatever the cluster leaves out, such as most of a molecule's binding by dispersion, stays the hybrid's. As a test of the cut, the change from r²SCAN+rVV10 to HSE06-D3(BJ) in the barrier differs by 0.03 eV between cluster and slab, or 8% of that value. In six steps of deposition, ωB97M-V's values on a cluster lay a mean 0.07 eV (6%) from its values on the whole slab in our DFT code, mostly binding more, and 0.19 eV (25%) for one adsorption.", "zero_point_terms": "They are harmonic, from the vibrations of 9 atoms at and around the reacting bonds, with all the others held. DFT's are from central differences of 0.03 Å, which soften the turning of an X–H, so that a free H₂'s or HF's reads up to about 200i cm⁻¹. "}, "known_errors": ["Where 17 saddles from the same search were set against experiments, mostly for small molecules on silicon and metals, r²SCAN+rVV10's energy from the gas was off by 0.38 eV on average (70% of their mean size), and too low in 16. Against seven measured activation energies of eliminations from silanes, halodisilanes and germanes in the gas, r²SCAN+rVV10 with zero-point terms was off by 0.18 eV on average (8%), and missed our mark on the changes between like reactions (0.28 eV off, or about 100% of their mean size). On those molecules ωB97M-V (7%) and CCSD(T) (5%) met our marks. The highest step of one atom's removal didn't predict the measured activation energies of eight whole etches of Si and SiO₂, and missed our mark. Three of those, all by halogens or their atoms, had a stage for which no path to a stable product was found, and the other five were off by 0.8 eV on average (about 80%). These checks, and any counts of repeated searches, are from calculations in our DFT code, another code. The quickest 26 of 28 steps that were searched afresh in both codes had the same sort of outcome, though in one a search found only a part of the path. Their r²SCAN+rVV10 barriers and other energies differed by a mean 0.018 eV (under 2%), and by at most 0.05 eV but for two reaction energies (0.13 and 0.28 eV), whose searches probably found different products. The other 2 weren't compared.", "In a random 44 steps with a whole barrier, a harder search from another seed moved that by a mean 0.04 eV (3%), and lowered no highest saddle by over 0.05 eV, but in two it found only a barrier 0.3 or 0.5 eV (5 or 48%) higher. Of eight with a partial or stray path, it lowered one by 1.05 eV (75% of those barriers' mean). Of 11 with no barrier, it gave a saddle in one. ", "Energies are electronic ones, extrapolated to no smearing, with no zero-point, thermal or entropy terms and no spin–orbit coupling. They hold for this slab and coverage, and the slab's size wasn't varied for this case."], "reacting_bonds": {"mechanism_searched": "The reacting Si atom gains NH₂, and the Br atom from which it parts gains H.", "site_and_mechanism": "directly", "bonds_to_form": ["Si49–N81", "Br73–H82"], "bonds_to_break": ["N81–H82", "Si49–Br73"]}, "outcome": "Three saddles were found on the path. The step's largest rise is from the adsorbed complex to the products apart.", "values": [{"quantity": "barrier", "definition": "The energy of saddle 3 less that of the adsorbed complex. It's the path's largest rise from a minimum to a later saddle. The path itself starts 0.28 eV above the latter, and no barrier between those two was calculated. Each method takes its own largest such value, among the sound states that it calculated, so in RPBE it's from the adsorbed complex to saddle 2.", "eV": {"r²SCAN+rVV10": 0.44, "HSE06-D3(BJ)": 0.53, "rev-vdW-DF2": 0.42, "RPBE": 0.85, "ωB97M-V on a cluster": 0.65}, "agreement": "The slab's 3 methods with dispersion span 0.11 eV, or 25% of r²SCAN+rVV10's value.", "zero_point_term_to_add_eV": {"r²SCAN+rVV10": -0.09}}, {"quantity": "saddle's energy from the gas", "definition": "The energy of saddle 3 less that of the reactants apart. It's negative where the saddle lies below the gas's level. Each method takes its own largest such value, among the sound states that it calculated, so in RPBE it's from the reactants apart to saddle 2.", "eV": {"r²SCAN+rVV10": 0.24, "HSE06-D3(BJ)": 0.36, "rev-vdW-DF2": 0.25, "RPBE": 0.92, "ωB97M-V on a cluster": 0.49}, "agreement": "The slab's 3 methods with dispersion agree on the sign, and span 0.12 eV, or 50% of r²SCAN+rVV10's value. RPBE, without dispersion, has the same sign as r²SCAN+rVV10.", "zero_point_term_to_add_eV": {"r²SCAN+rVV10": -0.06}}, {"quantity": "reverse barrier", "definition": "The energy of saddle 1 less that of intermediate 3. It's the largest such rise on the way back from the path's end. Each method takes its own largest such value, among the sound states that it calculated, so in RPBE it's from the path's end to saddle 2.", "eV": {"r²SCAN+rVV10": 0.21, "HSE06-D3(BJ)": 0.3, "rev-vdW-DF2": 0.26, "RPBE": 0.47, "ωB97M-V on a cluster": 0.26}, "agreement": "The slab's 3 methods with dispersion span 0.09 eV, or 43% of r²SCAN+rVV10's value.", "zero_point_term_to_add_eV": {"r²SCAN+rVV10": -0.02}}, {"quantity": "largest rise", "definition": "Each method's own largest rise from one state to a later one, between the reactants and the products, among the states that it calculated. In r²SCAN+rVV10 it's from the adsorbed complex to the products apart.", "eV": {"r²SCAN+rVV10": 0.59, "HSE06-D3(BJ)": 0.68, "rev-vdW-DF2": 0.59, "RPBE": 0.92, "ωB97M-V on a cluster": 0.65}, "agreement": "The slab's 3 methods with dispersion span 0.09 eV, or 15% of r²SCAN+rVV10's value.", "zero_point_term_to_add_eV": {"r²SCAN+rVV10": -0.13}}, {"quantity": "adsorption energy", "definition": "The energy of the adsorbed complex less that of the reactants apart. It's negative where the gas binds, before it reacts. Only places near the reacting sites were searched.", "eV": {"r²SCAN+rVV10": -0.2, "HSE06-D3(BJ)": -0.17, "rev-vdW-DF2": -0.17, "RPBE": 0.06, "ωB97M-V on a cluster": -0.17}, "agreement": "The slab's 3 methods with dispersion agree on the sign, and span 0.03 eV, or 15% of r²SCAN+rVV10's value. RPBE, without dispersion, has the opposite sign to r²SCAN+rVV10.", "zero_point_term_to_add_eV": {"r²SCAN+rVV10": 0.03}}, {"quantity": "reaction energy", "definition": "The energy of the products apart less that of the reactants apart. It's negative where the step releases energy. The surface after was relaxed from this path's end, and may not be in its lowest form.", "eV": {"r²SCAN+rVV10": 0.4, "HSE06-D3(BJ)": 0.51, "rev-vdW-DF2": 0.42, "RPBE": 0.34, "ωB97M-V on a cluster": 0.43}, "agreement": "The slab's 3 methods with dispersion agree on the sign, and span 0.11 eV, or 27% of r²SCAN+rVV10's value. RPBE, without dispersion, has the same sign as r²SCAN+rVV10.", "zero_point_term_to_add_eV": {"r²SCAN+rVV10": -0.1}}, {"quantity": "reaction energy before anything leaves", "definition": "The energy of the path's end less that of the reactants apart.", "eV": {"r²SCAN+rVV10": 0.18, "HSE06-D3(BJ)": 0.28, "rev-vdW-DF2": 0.21, "RPBE": 0.45, "ωB97M-V on a cluster": 0.28}, "agreement": "The slab's 3 methods with dispersion agree on the sign, and span 0.10 eV, or 56% of r²SCAN+rVV10's value. RPBE, without dispersion, has the same sign as r²SCAN+rVV10.", "zero_point_term_to_add_eV": {"r²SCAN+rVV10": -0.04}}, {"quantity": "desorption energy of what leaves", "definition": "The energy of the products apart less that of the path's end. It includes the surface's relaxation afterwards, and no barrier to it was searched for.", "eV": {"r²SCAN+rVV10": 0.22, "HSE06-D3(BJ)": 0.23, "rev-vdW-DF2": 0.21, "RPBE": -0.11, "ωB97M-V on a cluster": 0.15}, "agreement": "The slab's 3 methods with dispersion agree on the sign, and span 0.02 eV, or 9% of r²SCAN+rVV10's value. RPBE, without dispersion, has the opposite sign to r²SCAN+rVV10.", "zero_point_term_to_add_eV": {"r²SCAN+rVV10": -0.06}}], "rate_constants": {"about": "log₁₀ of rates in s⁻¹ over one saddle at one site, by harmonic transition-state theory. Each takes its method's energies, and r²SCAN+rVV10's quantum vibrations of the atoms that the zero-point terms cover, with those under 50 cm⁻¹ raised to that. The spread is that of the methods with dispersion. It isn't the whole error, since tunnelling, other paths, anharmonic motion and the other atoms' entropy are left out. None is given where a barrier is too low for the theory, or from a molecule that the method binds by under 3kT. They haven't been checked against measurements, and aren't rates of growth or etching.", "tables": [{"of": "From the gas over saddle 3. It's for a free site and an ideal gas at 1 Torr, and holds while adsorbed molecules mostly desorb again. None is given where they would mostly fill the site. The products lie above this saddle, so the whole step can be far slower. In RPBE another of the path's rises is larger, so there the step can be slower than this.", "rates": [{"celsius": 25, "log10_per_second": {"r²SCAN+rVV10": -0.6, "HSE06-D3(BJ)": -2.5, "rev-vdW-DF2": -0.7, "RPBE": -6.2, "ωB97M-V on a cluster": -4.7}, "spread_in_decades": 4.1}, {"celsius": 250, "log10_per_second": {"r²SCAN+rVV10": 0.7, "HSE06-D3(BJ)": -0.5, "rev-vdW-DF2": 0.6, "RPBE": -2.6, "ωB97M-V on a cluster": -1.7}, "spread_in_decades": 2.4}, {"celsius": 600, "log10_per_second": {"r²SCAN+rVV10": 1.5, "HSE06-D3(BJ)": 0.8, "rev-vdW-DF2": 1.4, "RPBE": -0.5, "ωB97M-V on a cluster": 0.1}, "spread_in_decades": 1.4}]}, {"of": "From the adsorbed complex over saddle 3. The molecule can desorb instead, so this doesn't rank gases by how readily they react. The products lie above this saddle, so the whole step can be far slower.", "rates": [{"celsius": 25, "log10_per_second": {"r²SCAN+rVV10": 5.0, "HSE06-D3(BJ)": 3.4, "rev-vdW-DF2": 5.3, "RPBE": null, "ωB97M-V on a cluster": 1.3}, "spread_in_decades": 4.0}, {"celsius": 250, "log10_per_second": {"r²SCAN+rVV10": 7.2, "HSE06-D3(BJ)": 6.3, "rev-vdW-DF2": 7.3, "RPBE": null, "ωB97M-V on a cluster": 5.1}, "spread_in_decades": 2.2}]}, {"of": "Backwards from intermediate 3 over saddle 1. The molecule can desorb instead, so this doesn't rank gases by how readily they react.", "rates": [{"celsius": 25, "log10_per_second": {"r²SCAN+rVV10": 9.4, "HSE06-D3(BJ)": 7.9, "rev-vdW-DF2": 8.7, "RPBE": null, "ωB97M-V on a cluster": 8.7}, "spread_in_decades": 1.5}, {"celsius": 250, "log10_per_second": {"r²SCAN+rVV10": 11.0, "HSE06-D3(BJ)": 10.2, "rev-vdW-DF2": 10.6, "RPBE": null, "ωB97M-V on a cluster": 10.6}, "spread_in_decades": 0.8}, {"celsius": 600, "log10_per_second": {"r²SCAN+rVV10": 11.9, "HSE06-D3(BJ)": 11.4, "rev-vdW-DF2": 11.7, "RPBE": null, "ωB97M-V on a cluster": 11.7}, "spread_in_decades": 0.5}]}]}, "notes": ["Where two minima follow each other on the path, the saddle between them wasn't located. They can differ in conformation or in bonding.", "A separate search over sites and conformers found no product of this equation alone that lies more than 0.05 eV below this path's."], "states": {"about": "All of these are r²SCAN+rVV10's, unless a key names another method. An atom's number is its place in the cell, and a bonded neighbour is any atom within about 1.3 times the sum of the covalent radii, which at a saddle can be a mere contact. Energies count from the surface before the step, with any arriving gas far away. An imaginary wavenumber is from DFT's curvature along a direction that the optimiser's model gave, so its size is roughly a lower limit. Stiff vibrations are the harmonic ones above 1300 cm⁻¹, of the atoms around the reacting bonds alone. A slab's gap and edges are those of the whole thin slab at its k-points, surface states and underside included, so they aren't the material's own. Those points omit Γ, so they can overstate even the slab's gap, and serve only to compare states. Where a molecule has no bound empty level, its LUMO is a state of its box. The dipole is the whole cell's, and is positive where its positive end is on top. Bader's charges are left out where their basins were doubtful, and on a slab with covalent bonds between like atoms, where their signs can mislead. Hirshfeld's are on another scale, and are usually several times smaller. ", "in_order": [{"state": "the surface before the step", "is": "a minimum", "lengths_Å": {"Si49–Br73": 2.22}, "bonded_neighbours_Å": {"Si49": "Br73 2.22, Si41 2.35, Si48 2.35, Si52 2.42", "Br73": "Si49 2.22"}, "hirshfeld_charges_e": {"Si49": 0.08, "Br73": -0.07}, "gap_eV": {"r²SCAN+rVV10": 1.48, "HSE06-D3(BJ)": 1.93}, "band_edges_from_the_vacuum_eV": {"r²SCAN+rVV10": {"highest_filled": -5.95, "lowest_empty": -4.47}, "HSE06-D3(BJ)": {"highest_filled": -6.26, "lowest_empty": -4.33}}, "dipole_e_Å": -0.5}, {"state": "the arriving gas", "is": "a molecule of NH₃", "lengths_Å": {"N81–H82": 1.01}, "stiff_vibrations_per_cm": [1663, 1665, 3449, 3570, 3574], "bonded_neighbours_Å": {"N81": "H83 1.01, H82 1.01, H84 1.01", "H82": "N81 1.01"}, "hirshfeld_charges_e": {"N81": -0.3, "H82": 0.1}, "homo_lumo_gap_eV": {"r²SCAN+rVV10": 6.21, "HSE06-D3(BJ)": 6.75}}, {"state": "the adsorbed complex", "is": "a minimum off the path, the lowest that was found with the gas whole, which may lie at another site", "energy_eV": -0.2, "lengths_Å": {"N81–H82": 1.02, "N81–Br79": 3.4, "H82–Br80": 3.02}, "stiff_vibrations_per_cm": [1650, 1652, 3433, 3558, 3560], "bonded_neighbours_Å": {"Br79": "Si55 2.22", "Br80": "Si56 2.23", "N81": "H83 1.02, H84 1.02, H82 1.02", "H82": "N81 1.02"}, "hirshfeld_charges_e": {"Br79": -0.04, "Br80": -0.06, "N81": -0.31, "H82": 0.05}, "gap_eV": {"r²SCAN+rVV10": 1.48, "HSE06-D3(BJ)": 1.93}, "dipole_e_Å": -0.45}, {"state": "the path's start", "is": "a minimum", "energy_eV": 0.09, "lengths_Å": {"Si49–N81": 3.35, "Br73–H82": 2.92, "N81–H82": 1.01, "Si49–Br73": 2.23}}, {"state": "saddle 1", "is": "a saddle", "energy_eV": 0.15, "lengths_Å": {"Si49–N81": 2.6, "Br73–H82": 2.95, "N81–H82": 1.01, "Si49–Br73": 2.27}, "angles_deg": {"H82–N81–Si49": 99, "Br73–Si49–N81": 75, "N81–H82–Br73": 81, "Si49–Br73–H82": 67}, "stiff_vibrations_per_cm": [1615, 1633, 3409, 3526, 3560], "bonded_neighbours_Å": {"Si49": "Br73 2.27, Si41 2.36, Si48 2.39, Si52 2.43", "Br73": "Si49 2.27", "N81": "H84 1.01, H82 1.01, H83 1.02", "H82": "N81 1.01"}, "hirshfeld_charges_e": {"Si49": 0.1, "Br73": -0.06, "N81": -0.24, "H82": 0.09}, "gap_eV": {"r²SCAN+rVV10": 1.49, "HSE06-D3(BJ)": 1.93}, "dipole_e_Å": -0.26}, {"state": "intermediate 1", "is": "a minimum", "energy_eV": 0.05, "lengths_Å": {"Si49–N81": 2.03, "Br73–H82": 2.95, "N81–H82": 1.02, "Si49–Br73": 2.39}}, {"state": "intermediate 2", "is": "a minimum", "energy_eV": 0.03, "lengths_Å": {"Si49–N81": 1.93, "Br73–H82": 2.7, "N81–H82": 1.02, "Si49–Br73": 2.6}}, {"state": "saddle 2", "is": "a saddle", "energy_eV": 0.08, "lengths_Å": {"Si49–N81": 1.9, "Br73–H82": 2.48, "N81–H82": 1.02, "Si49–Br73": 2.89}, "angles_deg": {"H82–N81–Si49": 110, "Br73–Si49–N81": 71, "N81–H82–Br73": 104, "Si49–Br73–H82": 53}, "stiff_vibrations_per_cm": [1354, 1571, 1585, 3197, 3352, 3406], "bonded_neighbours_Å": {"Si49": "N81 1.90, Si48 2.34, Si41 2.35, Si52 2.41, Br73 2.89", "Br73": "Si49 2.89", "N81": "H82 1.02, H84 1.03, H83 1.03, Si49 1.90", "H82": "N81 1.02"}, "hirshfeld_charges_e": {"Si49": 0.13, "Br73": -0.18, "N81": -0.14, "H82": 0.12}, "gap_eV": {"r²SCAN+rVV10": 1.5, "HSE06-D3(BJ)": 1.95}, "dipole_e_Å": -0.18}, {"state": "intermediate 3", "is": "a minimum", "energy_eV": -0.06, "lengths_Å": {"Si49–N81": 1.88, "Br73–H82": 2.17, "N81–H82": 1.04, "Si49–Br73": 3.38}, "stiff_vibrations_per_cm": [1334, 1576, 1593, 3016, 3252, 3333], "bonded_neighbours_Å": {"Si49": "N81 1.88, Si41 2.34, Si48 2.34, Si52 2.38", "Br73": "Si48 2.81", "N81": "H83 1.03, H84 1.03, H82 1.04, Si49 1.88", "H82": "N81 1.04"}, "hirshfeld_charges_e": {"Si49": 0.13, "Br73": -0.18, "N81": -0.14, "H82": 0.1}, "gap_eV": {"r²SCAN+rVV10": 1.5, "HSE06-D3(BJ)": 1.93}, "dipole_e_Å": -0.2, "other_bonds_since_the_reactants": "Si48–Br73 formed"}, {"state": "intermediate 4", "is": "a minimum", "energy_eV": 0.23, "lengths_Å": {"Si49–N81": 1.84, "Br73–H82": 1.87, "N81–H82": 1.17, "Si49–Br73": 4.59}}, {"state": "saddle 3", "is": "a saddle", "energy_eV": 0.24, "lengths_Å": {"Si49–N81": 1.81, "Br73–H82": 1.69, "N81–H82": 1.32, "Si49–Br73": 4.56}, "angles_deg": {"H82–N81–Si49": 134, "Br73–Si49–N81": 22, "N81–H82–Br73": 160, "Si49–Br73–H82": 5}, "imaginary_wavenumber_per_cm": 450, "stiff_vibrations_per_cm": [1305, 1325, 1556, 3328, 3405], "bonded_neighbours_Å": {"Si49": "N81 1.81, Si41 2.36, Si48 2.36, Si52 2.41", "Br73": "H82 1.69", "N81": "H84 1.02, H83 1.03, H82 1.32, Si49 1.81", "H82": "N81 1.32, Br73 1.69"}, "hirshfeld_charges_e": {"Si49": 0.15, "Br73": -0.32, "N81": -0.2, "H82": 0.04}, "gap_eV": {"r²SCAN+rVV10": 1.44, "HSE06-D3(BJ)": 1.92}, "dipole_e_Å": -0.98}, {"state": "the path's end", "is": "a minimum", "energy_eV": 0.18, "lengths_Å": {"Si49–N81": 1.75, "Br73–H82": 1.46, "N81–H82": 1.95, "Si49–Br73": 4.94}, "stiff_vibrations_per_cm": [1557, 2198, 3434, 3525], "bonded_neighbours_Å": {"Si49": "N81 1.75, Si41 2.36, Si48 2.37, Si52 2.41", "Br73": "H82 1.46", "N81": "H84 1.02, H83 1.02, Si49 1.75", "H82": "Br73 1.46"}, "hirshfeld_charges_e": {"Si49": 0.15, "Br73": -0.13, "N81": -0.28, "H82": 0.04}, "gap_eV": {"r²SCAN+rVV10": 1.48, "HSE06-D3(BJ)": 1.93}, "dipole_e_Å": -0.65}, {"state": "the surface after the step", "is": "a minimum", "lengths_Å": {"Si49–N81": 1.7}, "stiff_vibrations_per_cm": [1550, 3506, 3601], "bonded_neighbours_Å": {"Si49": "N81 1.70, Si48 2.35, Si41 2.35, Si52 2.43", "N81": "H84 1.01, H83 1.01, Si49 1.70"}, "hirshfeld_charges_e": {"Si49": 0.15, "N81": -0.3}, "gap_eV": {"r²SCAN+rVV10": 1.5, "HSE06-D3(BJ)": 1.95}, "band_edges_from_the_vacuum_eV": {"r²SCAN+rVV10": {"highest_filled": -5.78, "lowest_empty": -4.28}, "HSE06-D3(BJ)": {"highest_filled": -6.1, "lowest_empty": -4.15}}, "dipole_e_Å": -0.37}, {"state": "the leaving gas", "is": "a molecule of HBr", "lengths_Å": {"Br73–H82": 1.42}, "stiff_vibrations_per_cm": [2646], "bonded_neighbours_Å": {"Br73": "H82 1.42", "H82": "Br73 1.42"}, "hirshfeld_charges_e": {"Br73": -0.09, "H82": 0.09}, "homo_lumo_gap_eV": {"r²SCAN+rVV10": 6.78, "HSE06-D3(BJ)": 7.31}}]}, "structures": {"about": "Positions in Å of the reacting groups and the atoms that hold them, with the vacuum along +z. The minima and saddles are r²SCAN+rVV10's. The slab is periodic in its plane, so two bonded atoms may be printed a cell apart.", "the path's start": "Si41 4.15 6.72 13.75; Si48 1.44 4.00 13.69; Si49 3.19 4.93 14.95; Si52 4.91 3.21 14.96; Br73 2.18 5.62 16.81; N81 5.16 5.29 17.64; H82 4.59 4.57 18.06; H83 6.10 5.18 18.00; H84 4.81 6.18 17.98", "saddle 1": "Si41 4.15 6.73 13.76; Si48 1.50 4.04 13.70; Si49 3.23 4.98 15.03; Si52 4.88 3.19 14.95; Br73 1.75 5.82 16.53; N81 4.63 5.41 17.18; H82 4.19 4.72 17.79; H83 5.63 5.33 17.31; H84 4.34 6.33 17.49", "saddle 2": "Si41 4.15 6.72 13.72; Si48 1.45 4.02 13.75; Si49 3.28 4.90 14.92; Si52 4.99 3.20 14.85; Br73 0.85 6.21 15.78; N81 3.34 5.15 16.81; H82 2.42 4.95 17.21; H83 4.06 4.55 17.24; H84 3.55 6.13 17.02", "saddle 3": "Si41 4.14 6.72 13.71; Si48 1.42 4.02 13.76; Si49 3.23 4.94 14.97; Si52 4.92 3.22 14.90; Br73 1.19 5.48 19.01; N81 3.06 5.36 16.72; H82 2.05 5.35 17.57; H83 3.69 4.76 17.26; H84 3.40 6.31 16.89", "the path's end": "Si41 4.13 6.71 13.71; Si48 1.43 4.02 13.74; Si49 3.22 4.95 14.99; Si52 4.91 3.23 14.91; Br73 1.06 5.39 19.41; N81 2.94 5.36 16.67; H82 1.59 5.23 18.06; H83 3.56 4.86 17.30; H84 3.01 6.35 16.88"}, "run_times": ["search for the step's paths with the learned potential PET-MAD and D3(BJ) (84 atoms): 5,849 s on 16 vCPUs (AMD EPYC).", "starts for a second search with the learned potential PET-MAD and D3(BJ) (84 atoms): 285 s on 8 vCPUs (AMD EPYC).", "searches for saddles and their ends with a learned potential, and not DFT (84 atoms): 127 s on one shared H100.", "single points on a second search's paths with the learned potential PET-MAD and D3(BJ) (84 atoms): 81 s on 4 vCPUs (Intel Xeon).", "search for the lowest product with the learned potential PET-MAD and D3(BJ) (84 atoms): 278 s on 16 vCPUs (AMD EPYC).", "first guesses at the step's saddles with the learned potential PET-MAD and D3(BJ) (84 atoms): 230 s on 16 vCPUs (AMD EPYC).", "relaxations with a learned potential, and not DFT (82 atoms): 23 s on one shared H100.", "checks of the proposed structures with the learned potential PET-MAD and D3(BJ) (84 atoms): 18 s on 8 vCPUs (AMD EPYC).", "single points of a molecule or a capped cluster in HSE06-D3(BJ), ωB97M-V, r²SCAN+rVV10, in a triple-zeta basis, in PySCF, 8 runs (25 to 29 atoms): 171 to 357 s each on 16 vCPUs (AMD EPYC, Intel Xeon).", "single points of a molecule or a capped cluster in HSE06-D3(BJ), ωB97M-V, r²SCAN+rVV10, in a triple-zeta basis, in PySCF, 2 runs (2 to 4 atoms): 14 to 16 s each on 8 vCPUs (AMD EPYC)."]}